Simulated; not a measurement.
{"formula": "CrAl2", "space_group": "Cmcm", "property": "orbital make-up of the electronic states", "method": {"name": "r²SCAN, with Löwdin's projections of the states", "program": "our DFT code", "known_error": "In our tests on 61 crystals, our DFT code and VASP agreed within 0.05 eV on a centre and 1 point on a share nine times in ten, but another choice of orbitals often changes a share by 10 to 60% of itself, and typically moves a centre by 0.1 eV, or by 0.3 for an early metal's d and 0.7 for a metal's p."}, "notes": ["Our DFT code projects the states on free atoms' orbitals, made orthogonal by Löwdin's method, and our own script averages over energy, so counts and shares are approximate.", "A shell's centre is the mean energy of the middle 80% of its filled states, over all its element's atoms, and its marks are the means around their 10% and 90% points. Its count includes its share of the bonds, so a formally empty shell has one too.", "Energies are from the Fermi level, and states are counted down to −17 eV. A shell may have gaps between its marks, so its centre is a mean and needn't be a level. Weight in a distant band can pull a mark far out, and the centre too.", "Densities of states are of both spins, and are converged to about 5%, except beside narrow peaks and in dips. Those at the Fermi level are averaged over about 0.1 eV, so beside a steep edge they take in its tail.", "The rest of the states lies in shells that aren't named, such as most elements' outer s, or in no orbital, as between the atoms. Most metals' empty p shells aren't projected on, so their neighbours' counts and shares take in part of that weight.", "The remaining notes are on the crystal's structure and ground state.", "r²SCAN puts the magnetic metals Cr, Fe and Co too low in energy beside many of their compounds, so one that has been made can seem unstable, most of all where that element is among its competing phases.", "r²SCAN can give a metal moments that are too large, or that the real one lacks, and can choose the wrong order."], "structure": {"cell": {"a": 3.135, "b": 13.035, "c": 4.146}, "sites": [["Cr", "4c", 0, 0.0937, 0.25], ["Al", "4c", 0, 0.4306, 0.25], ["Al", "4c", 0, 0.754, 0.25]], "relaxed_in": "r²SCAN", "starting_structure": "a calculated one from the Alexandria database"}, "values": {"filled_shells": {"Cr 3d": {"electrons_per_atom": 5.4, "centre_eV": -2.05, "lower_mark_eV": -4.4, "upper_mark_eV": -0.8}, "Al 3p": {"electrons_per_atom": 2.2, "centre_eV": -4.15, "lower_mark_eV": -8.3, "upper_mark_eV": -1.2}}, "states_at_the_fermi_level_per_eV_per_atom": 0.29, "mean_states_per_eV_per_atom_in_ranges_from_the_fermi_level": {"−1.5 to 0 eV": 0.56, "−0.3 to 0 eV": 0.26, "0 to 0.3 eV": 0.3, "0 to 1.5 eV": 0.59}, "shares_at_the_fermi_level_percent": {"Cr 3d": 61, "Al 3p": 25, "the rest": 14}, "states_at_the_fermi_level_per_eV_per_atom_of_its_element": {"Cr 3d": 0.53, "Al 3p": 0.11}}, "ground_state": {"method": "r²SCAN", "program": "our DFT code", "energy_above_hull_meV_per_atom": 84, "magnetic_order": "antiferromagnetic"}, "notes_on_the_results": {"notes": ["Within 1.5 eV of the Fermi level the density of states, per eV and atom and averaged over about 0.1 eV, is highest (1.13) at the lower end of that range. Within 1.5 eV of the Fermi level it is lowest (0.26) at −0.15 eV.", "The remaining notes are on the crystal's structure and ground state.", "Another structure of this formula, one from Alexandria in space group Pnma, lies 19 meV per atom below the crystal."]}, "run_times": {"this_property": ["Our DFT code, r²SCAN single point with density of states (12 atoms, 297 k-points, 1,680-point k-mesh for the density of states, spin-polarised): 37 s on 16 vCPUs (Intel Xeon)."]}}